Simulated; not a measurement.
{"formula": "FeSnF4", "space_group": "P-1", "property": "surface energy and band edges", "of": {"face": "(1 0 1)", "termination": "half a plane of Fe, with F at 0.48 Å beneath it as cut"}, "method": {"name": "r²SCAN+U (U = 2.5 eV on Fe) on a slab, with HSE06 for the band edges that are marked so", "program": "dft", "known_error": "Magnets with a gap are untested, and on ten faces of other crystals ionisation energies were on average 0.8 eV too low in r²SCAN and 0.4 eV off in HSE06, and up to 1.7 and 1.1 too low. No slab in those tests had a U."}, "notes": ["The slab was started in the crystal's magnetic order, and no other was tried at the face.", "The moments are sizes, for each element's outermost atoms, however deep those lie. Each is within a sphere whose radius is about 0.4 of its atom's shortest bond, so a change in that bond at the face changes the value by that alone.", "The cut leaves half of one plane on each side, and a face that ends in a whole plane can have very different values.", "The cut breaks 8.3 Fe–F (2.01 to 2.14 Å) bonds per nm², besides 11.1 Sn–F (2.56 to 2.81 Å) contacts, for the two new faces together.", "The slab is bare and stoichiometric. A learned potential (PET-OMat) chose its cut and starting positions, from which r²SCAN+U relaxed it, with its middle held. A reconstruction may have been missed.", "The values leave out spin–orbit coupling.", "The remaining notes are on the crystal's structure and ground state.", "In our tests on five chlorides and bromides, the gap in r²SCAN with a U was up to 1.5 eV too narrow. We have tested no fluoride, whose gap may be several eV too narrow.", "r²SCAN+U can choose the wrong magnetic order, or give one to a crystal that really has none."], "caution": "Some of these results are doubtful; see the notes after them.", "values": {"surface_energy_J_per_m2": 0.35, "ionisation_energy_eV": 4.98, "electron_affinity_eV": 2.48, "ionisation_energy_hse06_eV": 5.16, "electron_affinity_hse06_eV": 2.13, "gap_at_face_eV": 2.5, "tensile_surface_stress_averaged_over_directions_N_per_m": -0.5, "outer_atoms_move_out_from_slab_middle_A": {"Fe": -1.05}, "moment_within_spheres_of_topmost_atoms_μB": {"Fe": 3.4}, "their_moment_within_spheres_in_the_crystal_μB": {"Fe": 3.45}}, "structure": {"cell": {"a": 5.11, "b": 5.433, "c": 6.808, "alpha": 71.26, "beta": 69.96, "gamma": 89.39}, "sites": [["Fe", "1a", 0, 0, 0], ["Fe", "1e", 0.5, 0.5, 0], ["Sn", "2i", 0.2339, 0.7371, 0.5365], ["F", "2i", 0.017, 0.9805, 0.3141], ["F", "2i", 0.1756, 0.4656, 0.3169], ["F", "2i", 0.2311, 0.349, 0.873], ["F", "2i", 0.3699, 0.8368, 0.8727]], "relaxed_in": "r²SCAN+U (U = 2.5 eV on Fe)", "starting_structure": "a calculated one from the Alexandria database", "slab": {"atoms": 120, "thickness_A": 23.2, "surface_cell": {"a": 5.43, "b": 13.33, "gamma": 95.0}}}, "ground_state": {"method": "r²SCAN+U", "program": "dft", "energy_above_hull_meV_per_atom": 19, "magnetic_order": "antiferromagnetic"}, "notes_on_the_results": {"notes": ["Relaxing forms new Fe–F bonds of 2.00 Å in place of severed ones.", "It moves Fe atoms by up to 1.1 Å, so the values are of a face that has rearranged, and may no longer end as it was cut.", "In HSE06 the crystal and the slab may have their open shells in different states, so its band edges are less sure.", "In the slab's middle, the orbitals that have a U started from the crystal's own filling. Near its faces they went on from a thinner slab's, which had started from that too. The free atoms were slightly shaken. Some or all of the outer Fe ions ended in another filling than the crystal's. The outer ions' other fillings weren't searched, and one may lie lower.", "Another cut of this face gives 0.35 J/m², as the mean of its two sides."]}, "run_times": {"this_property": ["The learned potential PET-OMat, first guess at the structure, which DFT may not use (24 atoms): 9 s on 4 vCPUs (AMD EPYC).", "The learned potential PET-OMat, screening and relaxations of candidate slabs, 4 runs: from 2.3 min (at most 96 atoms, 1 face) to 7.2 min (at most 96 atoms, 14 faces) on 16 vCPUs, summing to 17 min.", "r²SCAN+U relaxation in a fixed cell, 13 runs (spin-polarised): from 35 s (24 atoms, 48 k-points, 6 steps) to 18 min (72 atoms, 6 k-points, cell with vacuum, 8 steps) on 16 vCPUs, summing to 80 min.", "r²SCAN+U single point, 20 runs (spin-polarised): from 12 s (24 atoms, 48 k-points) to 7.5 min (120 atoms, 8 k-points, cell with vacuum) on 16 vCPUs, summing to 36 min.", "r²SCAN+U single point with band energies, 6 runs (spin-polarised): from 10 s (24 atoms, 24 k-points, bands at 1 k-point) to 19 min (120 atoms, 8 k-points, bands at 22 k-points, cell with vacuum) on 16 vCPUs, summing to 41 min.", "HSE06 single point with band energies (24 atoms, 24 k-points, bands at 3 k-points, spin-polarised): 41 s on 16 vCPUs (AMD EPYC).", "HSE06 single point, 4 runs (spin-polarised, cell with vacuum): from 16 min (24 atoms, 9 k-points) to 3.3 h (72 atoms, 3 k-points) on 16 vCPUs, summing to 7.2 h.", "HSE06 single point (72 atoms, 3 k-points, spin-polarised, cell with vacuum): 77 min on 32 vCPUs (AMD EPYC).", "HSE06 single point, with its SCF unconverged, 3 runs (72 atoms, 3 k-points, spin-polarised, cell with vacuum): 9.0 to 11 min each on 16 vCPUs (AMD EPYC), summing to 29 min.", "HSE06 single point, with its SCF unconverged (72 atoms, 3 k-points, spin-polarised, cell with vacuum): 12 min on 32 vCPUs (AMD EPYC).", "Together these used 218 vCPU-hours.", "These runs were for 5 cuts of its faces together."]}}